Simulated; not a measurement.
{"formula": "Ag2MgSiSe3S", "space_group": "Cm", "property": "refractive index and optical absorption", "method": {"name": "r²SCAN by independent particles, moved to HSE06's gap, without excitons, local fields, phonons or spin–orbit coupling", "program": "dft", "known_error": "In our tests on 54 crystals with direct gaps over 1.2 eV, it missed the refractive index measured below the gap by 3% on average, while Abbe numbers were about a quarter too high, and absorption near the edge was often only half the measured."}, "notes": ["The onsets share the error of HSE06's gap. In our tests on 80 compounds of Cu or Ag, HSE06 missed the measured gap by 0.35 eV on average, and was usually too narrow.", "The remaining notes are on the crystal's structure and ground state.", "r²SCAN puts Cu's and Ag's filled d levels too high, so such a compound's gap is typically 0.6 to 1.1 eV too narrow, and can close."], "caution": "Some of these results are doubtful; see the notes after them.", "values": {"refractive_index_at_long_wavelengths": 2.41, "electronic_permittivity": 5.83, "refractive_index_at_589_nm": 2.64, "refractive_index_at_589_nm_by_polarisation": {"at 14° from a": 2.58, "along b": 2.66, "at 48° from c": 2.69}, "birefringence_at_long_wavelengths": 0.126, "birefringence_at_589_nm": 0.114, "abbe_number": null, "onset_of_direct_absorption_at_1_per_μm_eV": 2.09, "onset_above_band_gap_eV": 0.19, "onset_of_direct_absorption_at_10_per_μm_eV": 3.44, "direct_absorption_at_589_nm_per_μm": 1.1, "efficiency_of_an_ideal_solar_cell_0.5_μm_thick_by_direct_absorption_percent": 18.3}, "structure": {"cell": {"a": 7.998, "b": 8.095, "c": 7.183, "beta": 123.52}, "sites": [["Ag", "4b", 0, 0.2327, 0], ["Mg", "2a", 0.4898, 0, 0.482], ["Si", "2a", 1.0006, 0, 0.4858], ["Se", "2a", 0.6573, 0, 0.2548], ["Se", "4b", 0.1082, 0.2273, 0.7121], ["S", "2a", 0.1167, 0, 0.2787]], "relaxed_in": "r²SCAN", "starting_structure": "a calculated one from the Open Quantum Materials Database"}, "ground_state": {"method": "r²SCAN", "program": "dft", "energy_above_hull_meV_per_atom": 53, "magnetic_order": "none"}, "notes_on_the_results": {"notes": ["Every transition is moved up by 0.54 eV, which makes the least direct gap 1.98 eV, as in HSE06. The band gap in HSE06 is 1.91 eV, and without phonons nothing is absorbed between the two.", "The transition across r²SCAN's least direct gap, at Γ, is allowed: its Kane energy 2|p|²/m is 1.61 eV, as a mean over polarisations. Another strong transition lies only 0.10 eV higher, and isn't counted.", "Some polarisation reaches 1 per μm at 2.01 eV, and at 2.59 eV all of them do, a spread of 0.58 eV. The first polarisation lies along a and the last nearly perpendicular to the ab plane, 88° apart.", "Up to 9 eV, the mean ε₂, smoothed, has peaks of 6.9 at 4.7 eV, 8.0 at 5.5 eV and 7.7 at 7.7 eV.", "Light of 589 nm lies above the direct gap, so the index there is the real part of a complex one, which we haven't tested and which can change fast with the wavelength. The mean index rises by 0.1045 from 656 to 486 nm, for an Abbe number of 15.7, which doesn't count, since the crystal absorbs at or near those wavelengths.", "Sunlight (AM1.5G) offers 16.8 mA/cm² above the band gap of 1.91 eV, of which a film 500 nm thick on a mirror, with no reflection at its front, absorbs 12.4 by direct transitions. With only the radiative loss of a perfect absorber with that gap, a film's efficiency would be 18.3%."]}, "run_times": {"this_property": ["HSE06 single point with band energies (8 atoms, 75 k-points, bands at 1 k-point): 30 s on 16 vCPUs (AMD EPYC).", "r²SCAN single point with independent-particle optics, 2 runs (8 atoms, 100 k-points): 16 s (1 k-point for the optics, 13 empty bands) and 2.7 min (37 empty bands) on 4 vCPUs (AMD EPYC).", "Together these used 20 vCPU-minutes."]}}